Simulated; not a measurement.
{"formula": "FePdAgAu", "space_group": "P4mm", "property": "magnetic ground state among collinear orders", "method": {"name": "r²SCAN", "program": "dft", "known_error": "On metals of V to Ni other than oxides and halides in our tests, it told rightly whether a magnet has a net moment or is an antiferromagnet in 82 of 96, made strong magnets' net moments 14% too large on average, and gave moments to 13 of 22 that have no magnetic order. Its competing phases and elements may have used any of our builds. Put on one zero, their energies agreed within 0.13 meV per atom in nine of ten, but about one magnetic run in fifty ended in another state."}, "notes": ["The moments are spins alone, and a site's is that within a sphere whose radius is about 0.4 of its atom's shortest bond.", "The values with spin–orbit coupling rest on a further run, with no atom moved and the spins started along c. All the others leave it out.", "Moments that are too large can reverse the polarisation's sign, as they do in iron.", "r²SCAN puts the magnetic metals Cr, Fe and Co too low in energy beside many of their compounds, so one that has been made can seem unstable, most of all where that element is among its competing phases.", "In our tests r²SCAN made most magnetic metals' net moments too large, a few by over half. A weak moment can be several times too large, and even a large one may not be real."], "caution": "Some of these results are doubtful; see the notes after them.", "values": {"magnetic_order": "ferromagnetic", "kind_of_order_is_decided_in_this_method": true, "net_moment_μB_per_formula_unit": 3.49, "magnetisation_T": 0.65, "site_moments_μB": {"Fe": 3.31, "Pd": 0.26, "Au": 0.03}, "spin_polarisation_at_fermi_level_percent": -56, "with_spin_orbit": {"sizes_of_spin_moments_μB": {"Fe": 3.31, "Pd": 0.27}, "net_spin_moment_μB_per_formula_unit": 3.5}, "without_it_on_the_same_k_points": {"sizes_of_spin_moments_μB": {"Fe": 3.31, "Pd": 0.27}, "net_spin_moment_μB_per_formula_unit": 3.51}, "list_of_orders": [{"order": "parallel spins", "energy_meV_per_magnetic_atom": 0}, {"order": "spins opposed in none of the Fe–Fe pairs at 2.83 Å, none at 4.00 Å and half at 7.78 Å", "energy_meV_per_magnetic_atom": 18.4}, {"order": "spins opposed in none of the Fe–Fe pairs at 2.83 Å, none at 4.00 Å and all at 7.78 Å", "energy_meV_per_magnetic_atom": 30}, {"order": "spins opposed in 1/4 of the Fe–Fe pairs at 2.83 Å, half at 4.00 Å and none at 7.78 Å", "energy_meV_per_magnetic_atom": 56}, {"order": "spins opposed in all of the Fe–Fe pairs at 2.83 Å, none at 4.00 Å and all at 7.78 Å", "energy_meV_per_magnetic_atom": 135}]}, "structure": {"cell": {"a": 2.824, "c": 7.806}, "sites": [["Fe", "1a", 0, 0, 0], ["Pd", "1b", 0.5, 0.5, 0.2182], ["Ag", "1a", 0, 0, 0.4812], ["Au", "1b", 0.5, 0.5, 0.759]], "relaxed_in": "r²SCAN", "starting_structure": "a calculated one from the Alexandria database"}, "ground_state": {"method": "r²SCAN", "program": "dft", "energy_above_hull_meV_per_atom": 60}, "notes_on_the_results": {"notes": ["By their coarse meshes of k-points, the list's energies can be several meV off.", "The polarisation is averaged over about 0.1 eV, and is negative since it favours the minority spin.", "This is the lowest state found from 11 collinear starts. The list's distances and energies, per Fe, are from rougher runs with fewer k-points, on the structure relaxed from parallel spins. With the two compared states relaxed and with the full k-points, the best other state of short period (spins opposed in none of the pairs at 2.83 Å, none at 4.00 Å and all at 7.78 Å) lies 18.1 meV per Fe higher. An order that turns over less often, as with two layers up and two down, or unevenly, as with one spin in four, lies closer to parallel spins, at +6.5 meV per Fe with the full k-points, but isn't counted as the best other state. At least one more order whose period is longer than the shortest in its direction lies closer too, and isn't counted either. The list leaves out further states, from +97 up."]}}